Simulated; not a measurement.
{"formula": "AgCo(SeO4)2", "space_group": "C2/m", "property": "electronic permittivity and Born charges", "method": {"name": "HSE06 perturbation theory, with the ions held, on the structure from r²SCAN+U (U = 2.3 eV on Co), in its magnetic order", "program": "dft", "known_error": "In our tests of HSE06 on 15 magnetic insulators, beside four in which it gave no value or didn't finish, the electronic permittivity was typically 6% from the measured one, and no crystal's mean error was much over 10%, except in two compounds of Eu, whose values were 20 and 51% too high, but no tested crystal had a moment on a 4d or 5d metal."}, "notes": ["The indices and the reflectance, at normal incidence, hold well below the gap and above the vibrations, and the polarisability is by Clausius and Mossotti's relation. A single permittivity is a mean over directions, and the single index and the reflectance follow from the mean electronic permittivity. The principal indices are listed lowest first, and the birefringence is their spread.", "Tensors have x along a and y in the plane of a and b, and a Born tensor is that of the atom at its site's listed position, with a row for each direction of the field. An element's sites are numbered in the structure's order.", "The structure's stability wasn't tested in HSE06.", "The remaining notes are on the crystal's structure and ground state.", "r²SCAN+U can choose the wrong magnetic order, or give one to a crystal that really has none."], "caution": "Some of these results are doubtful; see the notes after them.", "values": {"electronic_permittivity": 4.41, "refractive_index": 2.1, "principal_refractive_indices": [1.935, 2.092, 2.26], "birefringence": 0.325, "reflectance_below_the_gap": 0.126, "electronic_polarisability_Å3_per_formula_unit": 20.2, "electronic_permittivity_tensor": [[4.57, 0, 0.32], [0, 3.74, 0], [0.32, 0, 4.91]], "born_charges_e": [{"site": "Ag", "mean": 2.5, "tensor": [[3.03, 0, -0.21], [0, 2.11, 0], [0.67, 0, 2.35]]}, {"site": "Co", "mean": 2.38, "tensor": [[2.57, 0, 0.85], [0, 2.56, 0], [-0.76, 0, 2.01]]}, {"site": "Se", "mean": 4.05, "tensor": [[4.2, 0, 1.23], [0, 4.26, 0], [-0.18, 0, 3.7]]}, {"site": "O1", "mean": -1.52, "tensor": [[-1.93, 0, 0.27], [0, -1.05, 0], [0.77, 0, -1.58]]}, {"site": "O2", "mean": -1.62, "tensor": [[-2.28, 0, -1.42], [0, -0.82, 0], [-0.92, 0, -1.76]]}, {"site": "O3", "mean": -1.68, "tensor": [[-1.4, -0.88, -0.2], [-0.76, -2.36, -0.08], [0.18, 0.15, -1.27]]}]}, "structure": {"cell": {"a": 8.235, "b": 5.525, "c": 7.002, "beta": 92.13}, "sites": [["Ag", "2a", 0, 0, 0], ["Co", "2c", 0, 0, 0.5], ["Se", "4i", 0.3514, 0, 0.2698], ["O", "4i", 0.2392, 0, 0.4572], ["O", "4i", 0.2542, 0, 0.0595], ["O", "8j", 0.0306, 0.2556, 0.7232]], "relaxed_in": "r²SCAN+U (U = 2.3 eV on Co)", "starting_structure": "a calculated one, made by putting other elements into a structure from the Materials Project or the Crystallography Open Database and relaxing it with the learned potential PET-OMat"}, "ground_state": {"method": "r²SCAN+U", "program": "dft", "energy_above_hull_meV_per_atom": 4, "magnetic_order": "antiferromagnetic"}, "notes_on_the_results": {"notes": ["Where the gap without exact exchange is narrow or closed, as it is here, HSE06's electronic permittivity can be far off.", "The remaining notes are on the crystal's structure and ground state.", "The crystal has moments on Ag, which has no U, and in our tests on such compounds the gap in r²SCAN+U was typically a third of HSE06's."]}, "run_times": {"this_property": ["HSE06 single point (24 atoms, 24 k-points, spin-polarised): 8.9 min on 16 vCPUs (Intel Xeon).", "HSE06 DFPT permittivity and Born charges with their ground state (24 atoms, 24 k-points, further k-points of its own for the field's response, spin-polarised): 10 min on 32 vCPUs (Intel Xeon).", "Together these used 7.8 vCPU-hours."]}}